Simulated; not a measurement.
{"film": "amorphous Ga–Zn oxide (Ga:Zn = 1:2)", "defect": "an oxygen vacancy", "series": "Oxygen vacancies in amorphous Ga–Zn oxide (Ga:Zn = 1:2), from site to site", "method": "Plane-wave PAW DFT in our DFT code, at the one k-point (¼, ¼, ¼) and at the film's own fixed lattice. r²SCAN found the structures, with the middle of a smooth cutoff at 330 eV in the searches and then at 540 eV. HSE06, DD-PBE0 and HISS are single points at those structures, at 510 eV. DD-PBE0 has 1/ε∞ = 0.302 of exact exchange, by the film's calculated ε∞, and HISS is a double range-separated hybrid. An even number of electrons was relaxed without spin, and then tested for a lower magnetic state in r²SCAN, but in the hybrids only at saddles with a narrow gap. \"HSE06, relaxed\" is no single point, but has each structure converged again in HSE06. At each charge DFT relaxed starting structures about the site, and for a full shell that stayed there a learned potential proposed more. The lowest form at the site was taken, which needn't be the lowest in the cell. Where hops were searched, it then settled, step by step, into any lower minimum that it reaches with its electrons kept, either over less than 0.2 eV or, if that minimum is no hop away, by a way no higher than its lowest hop. Values are for the settled form unless they say otherwise. A vacancy lies at that O site of the perfect film which is left over when all O are matched to those by the least movement, so it can move while trapped electrons stay on some of the same metals. An ionised one often settles at another site, and its main level then includes that move. Annealing, which wasn't done, would let an ionised one find lower sites and the glass close up further about it, and so raise its levels. A formation energy has the Fermi level at the conduction edge, counts O from ½O₂ and H from ½H₂ at rest, and has Kumagai and Oba's correction for a charge's images. A level (q/q′) is the Fermi level at which those charges tie. Levels are counted from the same method's conduction edge in the perfect cell, with its atoms at rest, so a negative one is in the gap and a positive one in the band. That edge is at Γ, from a 2×2×2 mesh. Electrons that spread over more than a quarter of the atoms are the band's, and give no value. Atoms' shares and charges, lengths and harmonic wavenumbers are r²SCAN's. A free energy adds the ideal gas and three modes for each atom that comes or goes, and no other change in the film's vibrations or edges. To see whether the glass itself had relaxed, each full shell's form was undone, with any missing O put back in the best of up to 25 holes. A form one hop away wasn't, and may include such a gain. It's the end of one of the lowest few hops, and others may end lower. In, Ga and Zn count as bonded to O within 2.65, 2.35 and 2.5 Å, and to H within 2.45, 2.2 and 2.25. A bond to O is broken or made if it passes that by 0.15 Å on both sides. Coordinates are in Å from the O, the vacant site, the H or the middle of two H.", "film's_making": "The film is modelled by 7 cubic, periodic and stoichiometric cells of 156 atoms, with no surface and no hydrogen of their own. A learned potential cooled each from a melt, at 30 K/ps from 1,900 to 700 K, at no pressure. Most compositions were cooled more slowly, but those like this one then tend to crystallise. 1 more of this film's cells was dropped for beginning to crystallise. r²SCAN relaxed the cells to zero pressure, though a cube keeps a shear stress of about 1 GPa, and aged them: it put a vacancy (neutral, and +2) or a proton at each O, or a hydride beside each metal atom, relaxed, undid that and relaxed again, and kept any form that was over 0.04 eV lower with no O–O or metal–metal bond. A wider search can still find lower ones. A sputtered or ALD film isn't made so, and its structure may differ.", "known_errors": "At 34 sites r²SCAN's search was repeated with twice the effort and another seed. Of their 60 forms, 49 kept their energy within 0.05 eV. Seven came out lower, by up to 0.4 eV (about 30% of r²SCAN's gap), and four higher, by up to 0.75. Forms in five compositions were relaxed again in cells eight times as large, in r²SCAN at the lower cutoff and with no new search. Some bare vacancies then gave their electrons to the band, and fell by 0.4 to 1.5 eV (30% of r²SCAN's gap or more), so the small cell can hold forms that a film wouldn't. They were all three neutral ones whose filled level lay within 0.3 eV of the conduction edge, three of 13 from there to 0.7, and seven of nine at +1 within 0.6, but none of 13 deeper forms. With electrons kept at the defect, 39 levels moved by 0.05 eV (root mean square; 4% of that gap), and 81 formation energies by 0.06, but 20 others, in which more than five atoms move over 0.5 Å, by 0.18 (15%). At the same structures, 16 r²SCAN levels differed in VASP by 0.04 eV, and 40 formation energies by 0.07 (root mean squares; 3 and 5% of the gap). From each method's conduction edge, 29 levels lay on average 0.57 eV higher in r²SCAN than in the RPA with G₀W₀'s edge, and 0.40 higher in HSE06 (19 and 14% of G₀W₀'s gap). DD-PBE0's and HISS's differed from the RPA's by 2 and 5% of it (root mean squares), though their gaps are 17% wider. Where the ionised vacancy barely stays at its site, how far it settles depends on the search. ", "lab_check": "We found no measured thermodynamic level or formation energy of this defect in an amorphous film, so those and their trends with composition are unchecked. In crystalline ZnO, each method makes the vacancy deep, with no stable +1 charge, as is observed. Its filled level's depth there was 32% (1.0 eV) less than its absorption peak's energy in HSE06, which misses our bar of 0.8 eV, and 9 to 11% less in DD-PBE0 and HISS. With no bar set, 53 neutral vacancies' filled levels in amorphous InGaZnO₄ were compared with the mean optical depths of states in two sorts of transistor, which were put down to vacancies only by comparison with DFT. On average HSE06's were 17 and 31% too shallow, DD-PBE0's 36 and 13% too deep, and HISS's within 15%. HSE06's gap of amorphous InGaZnO₄ is 21% under measured ones, and DD-PBE0's and HISS's are 8 to 9% over.", "cell": {"atoms": "Ga24 Zn48 O84", "side_Å": 12.54, "film's_density_g/cm³": 5.14}, "site": "cell 6, site 126 (GaZn3), an O that was chosen at random, apart from its cell's others", "that_O_in_the_perfect_film": {"its_metals_(and_how_many_O_each_has)": "Ga at 1.85 Å (4 O), Zn at 1.97 Å (4 O), Zn at 2.02 Å (4 O), Zn at 2.12 Å (5 O)", "Bader_charge_e": -1.29, "electron's_potential_energy_over_the_mean_at_O_eV": 0.36, "atoms_within_3.5_Å_xyz": "O 0.00 0.00 0.00; Ga 1.50 0.69 -0.82; Zn 0.71 -1.84 0.04; Zn -1.69 0.65 -0.88; Zn -0.57 0.94 1.81; O 2.51 -0.71 -0.01; O -0.61 1.99 -1.84; O -2.30 1.42 0.78; O 1.04 0.22 2.65; O -2.28 -1.12 -1.35; O 1.76 0.27 -2.63; O 2.20 2.32 -0.35; O 1.05 -2.66 -1.71; Zn 2.80 -0.19 1.86; O 0.76 -3.06 1.52"}, "cell's_gap_eV": {"r²SCAN": 1.54, "HSE06": 2.76, "DD-PBE0": 3.98, "HISS": 3.66, "HSE06, relaxed": 2.77}, "calculated_static_permittivity_in_the_correction": 10.6, "charges": [{"charge": "+2", "starting_structures": "27", "film's_change": {"furthest_move": "O by 0.76 Å", "move_over_0.5_Å": "2 O", "bonds_broken": "1 Ga–O", "bonds_made": "1 Ga–O and 3 Zn–O"}, "atoms_within_3.5_Å_xyz": "O 1.90 -0.53 -0.05; Ga 1.50 1.02 -1.05; Zn 0.73 -2.18 -0.10; Zn -0.70 1.10 2.03; O -0.31 1.83 -1.65; Zn -2.06 0.77 -1.20; O -2.15 1.34 0.68; O -2.07 -1.19 -1.19; O 0.89 0.28 2.63; Zn 2.62 -0.07 1.78; O 1.82 0.31 -2.71; O 0.92 -2.61 -1.91; O 2.28 2.51 -0.37; O 0.62 -3.06 1.53", "formation_energy_eV": {"r²SCAN": 3.82, "HSE06": 4.27, "DD-PBE0": 5.43, "HISS": 5.49, "HSE06, relaxed": 4.29}, "of_which_the_images'_correction_in_r²SCAN_eV": 0.58}, {"charge": "+1", "starting_structures": "3, of which 3 gave electrons to the conduction band", "no_form": "r²SCAN found none here, and the hybrids weren't tried."}, {"charge": "0", "starting_structures": "31, of which 6 gave electrons to the conduction band", "trapped_electrons": {"of_the_highest_filled_level": "Ga with 3 O has 16% (and gains 0.64 e), Zn with 3 O has 14% (and gains 0.37 e), Zn with 3 O has 8% (and gains 0.17 e)", "closest_of_those_metals": "Ga–Zn at 2.51 Å, against 3.20 in the perfect film"}, "film's_change": {"furthest_move": "Zn by 0.60 Å", "move_over_0.5_Å": "1 Zn"}, "atoms_within_3.5_Å_xyz": "Zn -1.19 0.45 -0.64; Ga 1.31 0.62 -0.82; Zn 0.66 -1.83 -0.06; Zn -0.60 1.06 2.04; O 2.39 -0.74 0.03; O -2.14 1.33 0.81; O -2.09 -1.19 -1.21; O -0.64 1.97 -1.86; O 0.99 0.22 2.62; O 2.13 2.23 -0.34; O 1.80 0.27 -2.63; Zn 2.80 -0.17 1.87; O 1.07 -2.68 -1.76; O 0.71 -2.99 1.47", "trapped_electrons'_Kohn–Sham_level_eV": {"r²SCAN": -0.73, "HSE06": -1.43, "DD-PBE0": -2.47, "HISS": -1.92, "HSE06, relaxed": -1.46}, "formation_energy_eV": {"r²SCAN": 3.82, "HSE06": 3.65, "DD-PBE0": 3.76, "HISS": 4.07, "HSE06, relaxed": 3.64}}], "level_(+2/0)_from_the_conduction_edge_eV": {"r²SCAN": 0.0, "HSE06": -0.31, "DD-PBE0": -0.84, "HISS": -0.71, "HSE06, relaxed": -0.32}, "stable_charge_at_the_conduction_edge,_before_any_hop": {"r²SCAN": "+2", "HSE06": "0", "DD-PBE0": "0", "HISS": "0", "HSE06, relaxed": "0"}, "those_methods_agree_on_it": false, "note_on_the_runs": "A run of rough relaxations has up to four, with the time of all and the steps of the longest.", "run_times": ["rough r²SCAN relaxations of a search, in our DFT code, 22 runs (155 to 156 atoms): 94 to 1,801 s each on 4 vCPUs (AMD EPYC, Intel Xeon).", "relaxations with a learned potential, and not DFT, 2 runs (155 atoms): 5 to 6 s each on one shared H100.", "r²SCAN relaxation and single point, in our DFT code, 3 runs (155 to 156 atoms): 178 to 351 s each on 8 vCPUs (AMD EPYC, Intel Xeon).", "single points in HSE06, DD-PBE0, HISS, with the search for lower states, in our DFT code, 3 runs (155 to 156 atoms): 41 to 61 s each on one H100.", "HSE06 relaxation and single point, in our DFT code, 3 runs (155 to 156 atoms): 20 to 32 s each on one H100.", "the molecule O₂ in each method, in our DFT code (2 atoms): 43 s on one H200.", "r²SCAN force constants by finite differences, in our DFT code (156 atoms): 153 s on 8 vCPUs (AMD EPYC).", "single points in r²SCAN, HSE06, DD-PBE0, HISS, with the search for lower states, in our DFT code (156 atoms): 105 s on one H100.", "single points in HSE06, with the search for lower states, in our DFT code (156 atoms): 33 s on one H100."]}